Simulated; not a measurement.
{"formula": "KSn2MoF8", "space_group": "P-1", "property": "Mössbauer parameters", "of": {"nucleus": "119Sn"}, "method": {"name": "r²SCAN", "program": "dft", "known_error": "In our tests its isomer shifts missed 27 measured ones by 0.12 mm/s on average, and its splittings were typically a quarter off, and too large for tin(II)."}, "notes": ["The parameters are for atoms at rest. Velocities are for the γ ray of 23.87 keV. They are calculated without the U, on the structure and in the magnetic order that r²SCAN+U gave. The splitting has the sign of eQVzz, for the excited level's tabulated quadrupole moment Q of −132 mb (Stone, IAEA, INDC(NDS)-0833, 2021).", "The hyperfine field rests on the calculated magnetic order, leaves out its orbital and dipolar parts, and isn't given as a value. At Sb in Pd₂MnSb it was 15% too large (Phys. Rev. C 13, OSTI 7362589).", "The isomer shift is against CaSnO₃ or SnO₂, from the density at the nucleus by a straight line that is fitted to the measured shifts of 27 sites. How well it ranks similar crystals hasn't been tested.", "Spin–orbit coupling is left out, which can move the gradients at and beside Sn. In our tests it moved some heavy elements' by next to nothing, and Bi's in Bi₂Se₃ by over half.", "The gradients are those of the magnetic state, whose order, uneven filling of the orbitals or slight distortion can give a site a gradient or an asymmetry that the structure's symmetry forbids.", "The remaining notes are on the crystal's structure and ground state.", "The gap in r²SCAN+U may be too narrow, but a U on Mo or W can also open a gap in a crystal that is really a metal.", "r²SCAN+U can choose the wrong magnetic order, or give one to a crystal that really has none."], "caution": "The crystal's structure or ground state is in some doubt; see the notes after the results.", "values": {"sites": {"Sn": {"isomer_shift_mm_per_s": 3.51, "quadrupole_splitting_mm_per_s": 1.76, "Vzz_1e21_V_per_m2": -21.1, "asymmetry": 0.18, "Vzz_axis": "at 25° to its shortest bond (to F)", "contact_hyperfine_field_T": null}}}, "structure": {"cell": {"a": 4.985, "b": 5.5, "c": 7.27, "alpha": 93.82, "beta": 86.62, "gamma": 86.28}, "sites": [["K", "1a", 0, 0, 0], ["Sn", "2i", 0.5, 0.5283, 0.736], ["Mo", "1b", 0, 0, 0.5], ["F", "2i", 0.1533, 0.7521, 0.2821], ["F", "2i", 0.311, 0.9356, 0.6684], ["F", "2i", 0.159, 0.2781, 0.3583], ["F", "2i", 0.4039, 0.2934, 0.0209]], "relaxed_in": "r²SCAN+U (U = 2.7 eV on Mo)", "starting_structure": "a calculated one from the Alexandria database"}, "ground_state": {"method": "r²SCAN+U", "program": "dft", "energy_above_hull_meV_per_atom": 30, "magnetic_order": "ferromagnetic", "kind_of_order_is_decided_in_this_method": false}, "notes_on_the_results": {"notes": ["At Sn the calculation gives a contact hyperfine field of −1.9 T, counted as positive along the crystal's net spin moment.", "By Löwdin's projections, Sn's valence shell holds 1.73 s and 1.14 p electrons, of which the p orbital along the axis of Vzz holds 0.49 electrons, and the two across it 0.33 each on average. These counts move charge from anions to cations, so they compare only between sites with like neighbours, and to about 0.03 electron. In our tests an imbalance of under 0.2 electron followed the gradient poorly. In a few test crystals an s electron was worth about +3.6 mm/s of shift, and a p electron −0.4.", "The remaining notes are on the crystal's structure and ground state.", "The crystal's relaxation moved far from the starting structure.", "The magnetic order is undecided, since the lowest states are too close to rank with confidence.", "The gap depends on the order: in r²SCAN+U and on the same k-points, another state, with opposed spins and no net moment, has a gap that is 0.10 eV wider."]}, "run_times": {"this_property": ["r²SCAN single point (12 atoms, 48 k-points, spin-polarised): 16 s on 4 vCPUs (Intel Xeon).", "r²SCAN single point (12 atoms, 210 k-points, spin-polarised): 16 s on 16 vCPUs (Intel Xeon).", "r²SCAN single point with electric field gradients (12 atoms, 210 k-points, spin-polarised): 37 s on 16 vCPUs (Intel Xeon).", "r²SCAN single point (12 atoms, 210 k-points, spin-polarised): 26 s on 16 vCPUs (AMD EPYC).", "Together these used 22 vCPU-minutes."]}}